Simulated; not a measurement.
{"formula": "AuGaSn2", "space_group": "R3m", "property": "plasma frequency and Fermi velocity", "method": {"name": "r²SCAN", "program": "The DFT code and BoltzTraP2 26.3.1", "known_error": "In our tests on 28 metals, its plasma frequencies missed the measured ones by 13% in the median and were mostly too high, most of all in the magnets Fe and FeSn, at 1.7 and 2.6 times the measured."}, "notes": ["BoltzTraP2 interpolated the bands from 638 irreducible k-points. The sums over the Fermi surface are at 300 K, without spin–orbit coupling. The plasma frequency is Drude's, unscreened. All electrons are taken to have one mean free path λ, which isn't calculated. Correlations that make electrons heavier are left out.", "The remaining notes are on the crystal's structure and ground state.", "r²SCAN puts grey tin, the reference for Sn, about 0.1 eV per atom too far below white tin, the metal (against the real difference in Mehl et al., arXiv:2010.07168). So a metal's formation energy can be about 0.1 eV too high for each Sn atom, as our fit to measured intermetallics also finds, with a wide scatter. That changes its energy above the hull only where elemental Sn is a competing phase."], "values": {"plasma_frequency_eV": 7.77, "rms_fermi_velocity_1e5_m_per_s": 11.7, "resistivity_times_mean_free_path_1e-16_ohm_m2": 10.0, "lowest_plasma_frequency_eV": 7.41, "highest_plasma_frequency_eV": 8.44, "resistivity_times_mean_free_path_along_best_axis_1e-16_ohm_m2": 8.65, "resistivity_times_mean_free_path_along_worst_axis_1e-16_ohm_m2": 10.9}, "structure": {"cell": {"a": 4.305, "c": 17.878}, "sites": [["Au", "3a", 0, 0, 0], ["Ga", "3a", 0, 0, 0.1598], ["Sn", "3a", 0, 0, 0.409], ["Sn", "3a", 0, 0, 0.5863]], "relaxed_in": "r²SCAN", "starting_structure": "a calculated one from the Alexandria database"}, "ground_state": {"method": "r²SCAN", "program": "dft", "energy_above_hull_meV_per_atom": 141, "magnetic_order": "none"}, "notes_on_the_results": {"notes": ["The plasma frequency is 7.41 eV in the ab plane and 8.44 along c, with a root mean square of 7.77. On their own k-mesh, these sums have 0.41 states per eV and atom at the Fermi level.", "The resistivity times λ is 10.9 × 10⁻¹⁶ Ω m² in the ab plane and 8.65 along c, with a harmonic mean of 10.0."]}, "run_times": {"this_property": ["r²SCAN single point with band energies, 4 runs (4 atoms, 500 k-points): from 20 s (bands at 98 k-points) to 30 s (bands at 320 k-points) on 4 vCPUs, summing to 95 s.", "r²SCAN single point with band energies (4 atoms, 500 k-points, bands at 638 k-points): 13 s on 16 vCPUs (Intel Xeon).", "BoltzTraP2, band interpolation and Boltzmann transport, 3 runs (4 atoms, 5 bands): from 9 s (98 irreducible k-points) to 10 s (264 irreducible k-points) on 4 vCPUs (AMD EPYC), summing to 28 s.", "Together these used 12 vCPU-minutes."]}}